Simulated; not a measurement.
{"material": "amorphous Ge₃₆As₁₆Te₃₁Se₁₇", "nominal_atomic_percent": {"As": 16.0, "Ge": 36.0, "Se": 17.0, "Te": 31.0}, "how_its_cells_were_made": "A learned potential (a NEP) cooled 6 melts of about 100 atoms (starting temperature 1200 K) at 0.7 K/ps, under 0.3 GPa, and another, PET-MAD, annealed them. VASP, in r²SCAN+rVV10 without spin, then relaxed each glass's atoms and volume at 0 K. The melts were cooled under a load, which was chosen to bring six trial glasses near their measured densities. So fast a quench leaves more disorder than a real glass has, and the composition may really crystallise or unmix.", "cell": "Number 1 of 6. One cell's values scatter about the glass's.", "atoms_in_the_cell": {"As": 16, "Ge": 36, "Se": 17, "Te": 31}, "structure": {"method": "A learned potential's quench, last relaxed in r²SCAN+rVV10 by our DFT code.", "cubic_cell_side_angstrom": 14.371, "positions_angstrom": {"As": [[14.24, 13.81, 10.94], [9.27, 4.95, 4.45], [6.64, 3.28, 6.59], [7.94, 4.95, 7.81], [12.98, 7.35, 7.68], [14.27, 5.97, 2.16], [4.8, 1.67, 9.75], [5.58, 4.74, 12.08], [3.32, 4.29, 11.09], [8.61, 2.75, 3.66], [14.16, 4.15, 3.85], [8.51, 8.35, 3.82], [6.59, 6.54, 6.45], [7.2, 6.19, 4.01], [12.61, 7.41, 3.24], [13.82, 13.1, 6.82]], "Ge": [[4.31, 3.99, 6.9], [8.73, 11.37, 0.26], [2.01, 10.83, 2.31], [11.3, 9.25, 11.85], [1.64, 3.03, 2.78], [13.79, 11.37, 4.95], [10.49, 12.25, 10.01], [6.29, 10.51, 6.21], [11.08, 5.42, 13.48], [2.71, 0.17, 1.48], [0.91, 5.34, 5.63], [2.28, 6.91, 2.53], [7.84, 8.62, 6.22], [6.45, 9.5, 2.89], [12.33, 3.89, 7.72], [13.9, 7.4, 5.4], [13.86, 6.47, 10.96], [4.71, 11.59, 14.05], [10.45, 1.0, 0.54], [10.79, 5.68, 2.62], [4.08, 5.38, 8.98], [11.13, 0.21, 9.26], [9.37, 12.12, 7.17], [6.92, 10.81, 10.2], [12.17, 9.94, 1.24], [11.72, 9.41, 7.51], [11.12, 12.99, 12.36], [11.5, 3.88, 10.15], [3.73, 13.7, 10.16], [10.99, 2.26, 3.61], [12.09, 2.11, 5.87], [5.45, 3.39, 1.33], [4.34, 9.14, 14.12], [1.28, 10.24, 8.58], [3.3, 1.86, 4.23], [3.0, 8.36, 10.79]], "Se": [[12.37, 11.07, 13.24], [2.94, 2.06, 6.59], [8.12, 12.97, 9.58], [10.05, 10.96, 2.14], [1.9, 10.4, 11.04], [9.1, 13.56, 13.63], [9.65, 6.7, 0.82], [0.64, 1.35, 1.41], [5.11, 8.42, 11.95], [5.81, 7.95, 1.18], [5.47, 2.45, 3.62], [13.44, 0.88, 9.14], [4.74, 9.8, 4.5], [11.86, 3.62, 1.8], [3.06, 13.86, 3.76], [11.34, 5.88, 6.73], [7.67, 12.25, 5.37]], "Te": [[6.52, 6.07, 9.79], [3.43, 5.76, 5.15], [4.95, 11.17, 8.26], [1.99, 6.34, 12.19], [13.06, 10.76, 9.3], [9.22, 9.26, 8.37], [2.22, 12.42, 0.01], [4.57, 1.17, 0.02], [6.38, 2.32, 11.79], [5.79, 12.7, 11.96], [12.85, 0.46, 13.01], [14.19, 0.72, 5.18], [10.87, 14.17, 2.88], [12.86, 7.5, 13.37], [10.16, 6.03, 10.88], [1.91, 12.69, 7.53], [1.99, 0.78, 11.63], [1.77, 8.74, 0.46], [6.59, 1.07, 7.97], [13.9, 11.95, 2.36], [1.19, 9.4, 5.12], [2.92, 7.63, 8.29], [0.49, 4.45, 8.08], [6.48, 11.97, 1.7], [2.83, 4.61, 1.09], [9.81, 2.01, 10.63], [8.66, 9.58, 12.81], [13.65, 3.87, 11.61], [10.14, 0.62, 6.82], [11.3, 10.56, 5.21], [8.32, 2.7, 1.04]]}}, "density": {"method": "The volume that VASP's r²SCAN+rVV10 gave after the learned potential's quench.", "known_error": "It was about 4% under the measured density in 32 chalcogenide glasses and films.", "g_per_cm3": 5.1}, "thermal_conductivity": {"method": "Calculated by the harmonic theory of Allen and Feldman, in r²SCAN+rVV10 without spin, by our plane-wave PAW DFT code. That relaxed the cell's atoms again at its volume, to 0.003 eV/Å, and found its force constants by perturbation theory, at 300 eV and Γ. They were interpolated to 4×4×4 wavevectors. The long-ranged forces of the Born charges are left out in this cell, where the filled and empty levels at that k-point, which may be a defect's, lie within 0.5 eV, and the levels there are smeared by 0.05 eV. A mode's diffusivity sums its couplings to the others by the heat flux, and we gave that sum's delta function a Gaussian's standard deviation of 0.37 meV, which is four spacings of the lower half of the modes. The modes have Bose–Einstein statistics, and the structure is frozen at every temperature. Anharmonicity, the long free paths of sound waves, any electrons' heat and a film's interfaces are left out.", "known_error": "It usually reads low, and it failed its check on changes. For about 35 chalcogenide glasses and films at room temperature, it gave a median of about 0.75 of the measured value, and 0.6 to 1.15 for eight in ten. Most bulk selenides read about 0.7, as did Ge₂Sb₂Te₅, the best-measured film, while one laboratory's films and two Te-rich glasses mostly read high. It followed the changes among bulk Ge–Ga–Se glasses, but among like tellurides it did worse than assuming none. Other temperatures are unchecked, and many such glasses soften or crystallise below 600 K.", "at_300_k_w_per_m_k": 0.154, "along_x_y_and_z_at_300_k_w_per_m_k": [0.151, 0.162, 0.15], "by_temperature_w_per_m_k": {"100 K": 0.142, "150 K": 0.149, "200 K": 0.152, "250 K": 0.154, "300 K": 0.154, "400 K": 0.155, "500 K": 0.156, "600 K": 0.156}}, "run_times": ["r²SCAN+rVV10 relaxation, perturbation theory and Allen–Feldman sums in our DFT code (100 atoms): 873 s on 16 vCPUs (AMD EPYC)."]}